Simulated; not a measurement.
{"formula": "NaBrO3", "space_group": "P2_13", "property": "sound speeds, the Debye temperature, and rough estimates of the thermal conductivity", "method": {"name": "Christoffel's equation for sound, starting from the crystal as relaxed in PBE", "program": "dft", "run_in": "PBE", "by_quantity": ["Debye temperature, longitudinal speed of sound, transverse speed of sound: PBE, from the elastic constants"], "in_general": "The elastic constants, from strained cells in the ground state's own method, give the speeds and the Debye temperature. Cahill's model gives the conductivity of a glass, and Slack's formula a rough one for the crystal, with no scattering calculated and the anharmonicity guessed from Poisson's ratio. In our test on 51 measured crystals, with r²SCAN's elastic constants, Slack's was typically off by a factor of 2.6, either way. The ground state's own program gives the stresses. Our own scripts fit the elastic constants to them, and apply the published formulas."}, "values": {"longitudinal_sound_speed_of_a_polycrystal_in_km/s": 3.76, "shear_sound_speed_of_a_polycrystal_in_km/s": 2.18, "Debye_mean_of_the_sound_speeds_in_km/s": 2.42, "highest_sound_speed_in_any_direction_in_km/s": 3.83, "lowest_sound_speed_in_any_direction_in_km/s": 2.13, "acoustic_impedance_of_a_polycrystal_in_MRayl": 11.8, "Debye_temperature_from_the_elastic_constants_in_K": 286, "least_lattice_thermal_conductivity_at_300_K_by_Cahill's_model_in_W/(m_K)": 0.67, "lattice_thermal_conductivity_at_300_K_by_Slack's_formula_in_W/(m_K)": 1.2}, "structure": {"cell": {"a": 6.83}, "sites": [["Na", "4a", 0.0766, 0.0766, 0.0766], ["Br", "4a", 0.4072, 0.4072, 0.4072], ["O", "12b", 0.0072, 0.2121, 0.4013]], "relaxed_in": "PBE", "starting_structure": "a measured one from the Crystallography Open Database"}, "notes_on_the_results": {"notes": ["Sound, from the elastic constants by the DFT code's PBE: in a polycrystal 3.76 km/s lengthwise and 2.18 in shear, from a bulk modulus of 24.5 GPa, a shear modulus of 15.0 GPa and a density of 3.15 g/cm³. Its acoustic impedance is 11.8 MRayl.", "The three waves' speeds in km/s are 3.83, 2.13 and 2.13 along a. Over all directions they range from 2.13 to 3.83.", "Debye temperature: 286 K, from a mean speed of 2.42 km/s, which is over the single crystal's directions and weights the slowest waves most.", "Cahill's model gives 0.67 W/(m K) at 300 K for the conductivity that its lattice would have as a glass, which is roughly the least that it could have.", "Slack's formula gives 1.2 W/(m K) at 300 K, for 20 atoms in the primitive cell and a Grüneisen parameter of 1.48, which is only guessed from Poisson's ratio, 0.25. No scattering of phonons was calculated."]}, "run_times": {"this_calculation": ["PBE relaxation in a fixed cell for the elastic constants, 2 runs (20 atoms, 54 k-points): 50 s (8 steps) and 53 s (7 steps) on 16 vCPUs.", "PBE relaxation in a fixed cell for the elastic constants (20 atoms, 54 k-points, 3 steps): 35 s on 4 vCPUs (AMD EPYC).", "Together these used 30 vCPU-minutes."]}}